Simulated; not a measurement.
{"formula": "TlBaNbS4", "space_group": "Pnma", "property": "electric field gradients and quadrupole couplings", "method": {"name": "r²SCAN+rVV10", "program": "dft", "known_error": "In our tests on 74 crystals, 83 quadrupole couplings of various elements lay typically 10% from the measured ones, and within 25% four times in five, though small ones can be far off."}, "notes": ["The gradients are for atoms at rest. Vzz is the tensor's principal value of largest size. A coupling is the size of eQVzz/h, for the isotope's tabulated quadrupole moment Q (Stone, IAEA, INDC(NDS)-0833, 2021). A site's number counts its element's sites in the structure's order.", "Spin–orbit coupling is left out, which can move the gradients at and beside Tl. In our tests it moved some heavy elements' by next to nothing, and Bi's in Bi₂Se₃ by over half.", "We haven't compared a gradient at Tl with measurement, so the known error doesn't cover it.", "The remaining notes are on the crystal's structure and ground state.", "The gap in r²SCAN+rVV10 is typically 20 to 30% too narrow, by our tests."], "caution": "Some of these results are doubtful; see the notes after them.", "structure": {"cell": {"a": 9.243, "b": 6.935, "c": 12.459}, "sites": [["Tl", "4c", 0.1362, 0.25, 0.0706], ["Ba", "4c", 0.4739, 0.25, 0.8244], ["Nb", "4c", 0.2325, 0.25, 0.4241], ["S", "4c", 0.301, 0.25, 0.5992], ["S", "4c", 0.4865, 0.25, 0.0886], ["S", "8d", 0.1728, 0.0142, 0.8455]], "relaxed_in": "r²SCAN+rVV10", "starting_structure": "a guess, made by putting other elements into another crystal's structure, and relaxing or resizing it with learned potentials"}, "values": {"sites": {"Tl": {"Vzz_1e21_V_per_m2": -3.61, "asymmetry": 0.34}, "Ba": {"Vzz_1e21_V_per_m2": 7.44, "asymmetry": 1.0, "isotope": "137Ba", "quadrupole_coupling_size_MHz": 42.5, "highest_NQR_line_MHz": 24.5}, "Nb": {"Vzz_1e21_V_per_m2": -1.37, "asymmetry": 0.17, "Vzz_axis": "at 57° to its shortest bond (to S)", "isotope": "93Nb", "quadrupole_coupling_size_MHz": 10.6, "highest_NQR_line_MHz": 1.76}, "S1": {"Vzz_1e21_V_per_m2": -0.85, "asymmetry": 0.34, "isotope": "33S", "quadrupole_coupling_size_MHz": 1.42, "highest_NQR_line_MHz": 0.724}, "S2": {"Vzz_1e21_V_per_m2": -0.88, "asymmetry": 0.0, "isotope": "33S", "quadrupole_coupling_size_MHz": 1.47, "highest_NQR_line_MHz": 0.735}, "S3": {"Vzz_1e21_V_per_m2": -1.57, "asymmetry": 0.4, "isotope": "33S", "quadrupole_coupling_size_MHz": 2.63, "highest_NQR_line_MHz": 1.35}}}, "ground_state": {"method": "r²SCAN+rVV10", "program": "dft", "energy_above_hull_meV_per_atom": 0, "magnetic_order": "none"}, "notes_on_the_results": {"notes": ["By Löwdin's projections, Nb's d orbitals hold 3.87 electrons, and dxy + dx²−y² − (dxz + dyz)/2 − dz² is −0.02, with z along the axis of Vzz. These counts move charge from anions to cations, so they compare only between sites with like neighbours, and to about 0.03 electron. A positive imbalance makes Vzz more positive, but uneven p orbitals, which aren't counted, often outweigh it.", "Where the asymmetry is near 1, Vzz's sign and axis say little."]}, "run_times": {"this_property": ["r²SCAN+rVV10 single point with electric field gradients (28 atoms, 48 k-points): 9 s on 16 vCPUs (AMD EPYC).", "r²SCAN+rVV10 single point (28 atoms, 48 k-points): 36 s on 16 vCPUs (Intel Xeon).", "Together these used 12 vCPU-minutes."]}}